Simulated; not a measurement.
{"formula": "SrNb2O6", "space_group": "C2/m", "property": "effective masses", "method": {"name": "r²SCAN without spin–orbit coupling or phonons, as the bare bands' conductivity masses, averaged over each edge's carriers at 300 K", "program": "The DFT code and BoltzTraP2 26.3.1", "known_error": "In our tests against HSE06 with spin–orbit coupling, r²SCAN's mean masses were 8% off for the electrons of 12 semiconductors and 13% off for the holes of nine, which were mostly too light."}, "notes": ["A carrier's mass is the harmonic mean over directions.", "The distance to the next band is the least at one k-point, among the states within 0.1 eV of the edge.", "Coordinates of k are in the reciprocal axes of the conventional cell.", "The remaining notes are on the crystal's structure and ground state.", "In a wide-gap oxide of Ti, V, Nb, Ta, Mo or W, the gap in r²SCAN is typically 0 to 15% below the measured edge of absorption, by our tests."], "structure": {"cell": {"a": 9.989, "b": 3.868, "c": 7.539, "beta": 114.58}, "sites": [["Sr", "2a", 0, 0, 0], ["Nb", "4i", 0.1776, 0, 0.6214], ["O", "4i", 0.0153, 0, 0.6775], ["O", "4i", 0.3, 0, 0.4342], ["O", "4i", 0.3266, 0, 0.8626]], "relaxed_in": "r²SCAN", "starting_structure": "a calculated one from the Alexandria database"}, "values": {"electron_mass_mₑ": 1.3, "electron_masses_by_direction_mₑ": {"along b": 0.61, "at 4° from the normal to the bc plane": 1.6, "at 4° from c": 6.7}, "electron_density_of_states_mass_mₑ": 1.8, "effective_density_of_conduction_states_at_300_K_per_cm3": 6e+19, "conduction_bottom_at": "zone-boundary point k = (1, 0, 0)", "distance_to_the_next_conduction_band_eV": 0.46, "hole_mass_mₑ": 2.4, "hole_masses_by_direction_mₑ": {"at 4° from the normal to the ab plane": 1.5, "at 4° from a": 2.0, "along b": 11}, "hole_density_of_states_mass_mₑ": 4.3, "effective_density_of_valence_states_at_300_K_per_cm3": 2.2e+20, "valence_top_at": "zone-boundary point k = (1, 0, 0)", "distance_to_the_next_valence_band_eV": 0.03}, "ground_state": {"method": "r²SCAN", "program": "dft", "energy_above_hull_meV_per_atom": 23, "magnetic_order": "none"}, "notes_on_the_results": {"notes": ["The remaining notes are on the crystal's structure and ground state.", "The crystal lies 23 meV per atom above another structure of this formula, a measured one (COD 1530911) in space group P2_1/c."]}, "run_times": {"this_property": ["r²SCAN single point with band energies (9 atoms, 72 k-points, bands at 124 k-points): 11 s on 4 vCPUs (AMD EPYC).", "r²SCAN single point with band energies, 4 runs (9 atoms, 72 k-points): from 6 s to 9 s (both of those: bands at 320 k-points) on 16 vCPUs (AMD EPYC), summing to 31 s.", "BoltzTraP2, band interpolation and Boltzmann transport (9 atoms, 5 bands, 635 irreducible k-points): 13 s on 4 vCPUs (AMD EPYC).", "Together these used 9.9 vCPU-minutes."]}}